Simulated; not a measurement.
{"material": "amorphous Al₀.₈In₀.₂O₁.₅ on 4H-SiC", "family": "amorphous insulators on GaN and silicon carbide", "design": {"channel": "4H-SiC", "host": "Al", "guest": "In", "share": 0.2, "nitrogen": 0}, "what": "one periodic stack of amorphous Al₀.₈In₀.₂O₁.₅ and 4H-SiC(0001), with two interfaces", "formula": "Al37In9C120H24O81Si120", "method": "Quenched from the melt with the learned potential PET-MAD, and partly relaxed in r²SCAN with the channel's inner planes held. The barriers use this stack's line-up, HSE06 edges for the channel, and dielectric-dependent PBE0 edges for the vibrating glass. The channel is two mirrored halves, whose backs are capped with hydrogen and face each other across a gap.", "check_against_measurements": {"summary": "Barriers for holes were compared with 18 photoemission values from three groups, mostly of simple oxides on GaN. A change of insulator within one group's values was 0.63 eV off, against 1.03 eV for predicting no change, but among the metal oxides alone it was hardly better than predicting no change. Barriers for electrons failed the same check (1.6 eV off, no better than no change), and oxynitrides, the interface's own dipole and the other properties are unchecked.", "properties": {"barrier for holes": {"bar": "missed, with an error in a change of 0.63 eV, where 0.5 was allowed and predicting no change gives 1.03", "least_change_taken_as_resolved": "0.65 eV"}}, "failed": {"barrier for electrons": "an error in a change of 1.63 eV, against a bar of 0.50 and 1.60 for predicting no change"}}, "known_limit": "Against 12 measured cases on GaN and SiC, ten of this method's conduction edges were within about 0.8 eV, as often high as low. MgO's was about 3 eV too low, and that of an oxide of Al and Ti 1.5 eV too high. So a change in the barrier for electrons between insulators was no better than predicting none.", "caveats": ["By our own rule, a cell is partly crystallised if its cations' strongest Bragg peak is over half a perfect crystal's. Glassy ones have 0.15 to 0.4 of it, and some lie between.", "The hybrid's gaps of these glasses can miss those of real films by about 2 eV either way. Silica's is 9.9 eV against a measured 8.9 (Afanas'ev and Stesmans, 2000), and MgO's barriers on GaN are 2.3 eV for holes and 0.1 for electrons, against a measured 1.2 and 2.8 (Supardan and colleagues, 2019)."], "against_photoemission": "This very pair wasn't compared. In the check's Al₂O₃ on 4H-SiC, the insulator's conduction edge over the channel's valence edge is 0.82 eV below one group's measured value, and the barrier for holes is 0.71 eV above one group's measured value. This design may miss by another amount.", "quench_ps": 13.8, "partly_crystallised": false, "strongest_bragg_peak_of_the_cations": 0.346, "barriers_ev": {"electrons": -0.714, "holes": 3.151}, "r2scan_gap_at_one_k_point_ev": 0.45, "largest_force_left_ev_angstrom": 0.649, "structure_from_learned_potential": {"lattice_angstrom": [[9.228, 5.328, 0.0], [-9.228, 5.328, 0.0], [0.0, 0.0, 44.752]], "sites_fractional": [["Si", 0.0016, 0.508, 0.6116], ["Si", 0.1667, 0.8355, 0.6131], ["Si", 0.9994, 0.0035, 0.613], ["Si", 0.1691, 0.3407, 0.6137], ["Si", 0.3433, 0.6769, 0.6142], ["Si", 0.33, 0.1623, 0.6141], ["Si", 0.5005, 0.4944, 0.6161], ["Si", 0.67, 0.8366, 0.6124], ["Si", 0.5029, 0.0036, 0.6102], ["Si", 0.668, 0.3372, 0.611], ["Si", 0.8348, 0.6718, 0.6125], ["Si", 0.8358, 0.1783, 0.6135], ["C", 0.1718, 0.6714, 0.5989], ["C", 0.3327, 0.0002, 0.5983], ["C", 0.1674, 0.1711, 0.5995], ["C", 0.3387, 0.5045, 0.6004], ["C", 0.5054, 0.838, 0.5973], ["C", 0.4974, 0.3311, 0.5989], ["C", 0.6649, 0.6653, 0.5996], ["C", 0.8345, 0.0068, 0.599], ["C", 0.6688, 0.1719, 0.5971], ["C", 0.834, 0.5051, 0.5978], ["C", 0.001, 0.8367, 0.598], ["C", 0.0038, 0.3404, 0.5987], ["Si", 0.168, 0.6677, 0.5566], ["Si", 0.3327, 0.0, 0.5562], ["Si", 0.1668, 0.1676, 0.5569], ["Si", 0.3348, 0.5009, 0.5573], ["Si", 0.5009, 0.8337, 0.5559], ["Si", 0.4988, 0.3328, 0.5566], ["Si", 0.6656, 0.6657, 0.5568], ["Si", 0.8334, 0.0014, 0.5567], ["Si", 0.6672, 0.1674, 0.5557], ["Si", 0.8334, 0.5012, 0.5559], ["Si", 0.0001, 0.8338, 0.5563], ["Si", 0.0008, 0.3343, 0.5564], ["C", 0.1667, 0.5, 0.5421], ["C", 0.3333, 0.8333, 0.5421], ["C", 0.1667, 1.0, 0.5421], ["C", 0.3333, 0.3333, 0.5421], ["C", 0.5, 0.6667, 0.5421], ["C", 0.5, 0.1667, 0.5421], ["C", 0.6667, 0.5, 0.5421], ["C", 0.8333, 0.8333, 0.5421], ["C", 0.6667, 1.0, 0.5421], ["C", 0.8333, 0.3333, 0.5421], ["C", 0.0, 0.6667, 0.5421], ["C", 0.0, 0.1667, 0.5421], ["Si", 0.1667, 0.5, 0.4998], ["Si", 0.3333, 0.8333, 0.4998], ["Si", 0.1667, 1.0, 0.4998], ["Si", 0.3333, 0.3333, 0.4998], ["Si", 0.5, 0.6667, 0.4998], ["Si", 0.5, 0.1667, 0.4998], ["Si", 0.6667, 0.5, 0.4998], ["Si", 0.8333, 0.8333, 0.4998], ["Si", 0.6667, 1.0, 0.4998], ["Si", 0.8333, 0.3333, 0.4998], ["Si", 0.0, 0.6667, 0.4998], ["Si", 0.0, 0.1667, 0.4998], ["C", 0.1667, 0.6667, 0.4857], ["C", 0.3333, 0.0, 0.4857], ["C", 0.1667, 0.1667, 0.4857], ["C", 0.3333, 0.5, 0.4857], ["C", 0.5, 0.8333, 0.4857], ["C", 0.5, 0.3333, 0.4857], ["C", 0.6667, 0.6667, 0.4857], ["C", 0.8333, 0.0, 0.4857], ["C", 0.6667, 0.1667, 0.4857], ["C", 0.8333, 0.5, 0.4857], ["C", 0.0, 0.8333, 0.4857], ["C", 0.0, 0.3333, 0.4857], ["Si", 0.1667, 0.6667, 0.4436], ["Si", 0.3333, 0.0, 0.4436], ["Si", 0.1667, 0.1667, 0.4436], ["Si", 0.3333, 0.5, 0.4436], ["Si", 0.5, 0.8333, 0.4436], ["Si", 0.5, 0.3333, 0.4436], ["Si", 0.6667, 0.6667, 0.4436], ["Si", 0.8333, 0.0, 0.4436], ["Si", 0.6667, 0.1667, 0.4436], ["Si", 0.8333, 0.5, 0.4436], ["Si", 0.0, 0.8333, 0.4436], ["Si", 0.0, 0.3333, 0.4436], ["C", 1.0, 0.5, 0.4296], ["C", 0.1667, 0.8333, 0.4296], ["C", 0.0, 0.0, 0.4296], ["C", 0.1667, 0.3333, 0.4296], ["C", 0.3333, 0.6667, 0.4296], ["C", 0.3333, 0.1667, 0.4296], ["C", 0.5, 0.5, 0.4296], ["C", 0.6667, 0.8333, 0.4296], ["C", 0.5, 1.0, 0.4296], ["C", 0.6667, 0.3333, 0.4296], ["C", 0.8333, 0.6667, 0.4296], ["C", 0.8333, 0.1667, 0.4296], ["Si", 1.0, 0.5, 0.3873], ["Si", 0.1667, 0.8333, 0.3873], ["Si", 0.0, 0.0, 0.3873], ["Si", 0.1667, 0.3333, 0.3873], ["Si", 0.3333, 0.6667, 0.3873], ["Si", 0.3333, 0.1667, 0.3873], ["Si", 0.5, 0.5, 0.3873], ["Si", 0.6667, 0.8333, 0.3873], ["Si", 0.5, 1.0, 0.3873], ["Si", 0.6667, 0.3333, 0.3873], ["Si", 0.8333, 0.6667, 0.3873], ["Si", 0.8333, 0.1667, 0.3873], ["C", 0.1667, 0.6667, 0.3732], ["C", 0.3333, 0.0, 0.3732], ["C", 0.1667, 0.1667, 0.3732], ["C", 0.3333, 0.5, 0.3732], ["C", 0.5, 0.8333, 0.3732], ["C", 0.5, 0.3333, 0.3732], ["C", 0.6667, 0.6667, 0.3732], ["C", 0.8333, 0.0, 0.3732], ["C", 0.6667, 0.1667, 0.3732], ["C", 0.8333, 0.5, 0.3732], ["C", 0.0, 0.8333, 0.3732], ["C", 0.0, 0.3333, 0.3732], ["H", 0.1667, 0.6667, 0.3493], ["H", 0.3333, 0.0, 0.3493], ["H", 0.1667, 0.1667, 0.3493], ["H", 0.3333, 0.5, 0.3493], ["H", 0.5, 0.8333, 0.3493], ["H", 0.5, 0.3333, 0.3493], ["H", 0.6667, 0.6667, 0.3493], ["H", 0.8333, 0.0, 0.3493], ["H", 0.6667, 0.1667, 0.3493], ["H", 0.8333, 0.5, 0.3493], ["H", 0.0, 0.8333, 0.3493], ["H", 0.0, 0.3333, 0.3493], ["Si", 0.0026, 0.5039, 0.9999], ["Si", 0.1674, 0.8353, 0.0003], ["Si", 0.0025, 0.0027, 0.9983], ["Si", 0.1712, 0.3365, 0.0002], ["Si", 0.3334, 0.6696, 0.9995], ["Si", 0.331, 0.1654, 0.0004], ["Si", 0.5, 0.5006, 0.0023], ["Si", 0.6656, 0.8355, 0.9985], ["Si", 0.499, 0.0033, 0.9993], ["Si", 0.6622, 0.3295, 0.0017], ["Si", 0.8247, 0.6589, 0.9971], ["Si", 0.8392, 0.1714, 0.9986], ["C", 0.1683, 0.6701, 0.0149], ["C", 0.333, 0.0015, 0.0144], ["C", 0.1668, 0.1671, 0.0147], ["C", 0.335, 0.5047, 0.0148], ["C", 0.4996, 0.8365, 0.0135], ["C", 0.4972, 0.3312, 0.0157], ["C", 0.6669, 0.6692, 0.014], ["C", 0.8348, 0.0018, 0.0129], ["C", 0.6681, 0.1657, 0.0138], ["C", 0.8312, 0.498, 0.0138], ["C", 0.9958, 0.83, 0.012], ["C", 0.0034, 0.3367, 0.0139], ["Si", 0.1671, 0.6673, 0.0563], ["Si", 0.3333, 0.0002, 0.0563], ["Si", 0.1665, 0.1665, 0.0561], ["Si", 0.3334, 0.5011, 0.0564], ["Si", 0.4999, 0.8339, 0.0557], ["Si", 0.4991, 0.3326, 0.0569], ["Si", 0.6674, 0.6677, 0.0559], ["Si", 0.8338, 0.0004, 0.0553], ["Si", 0.6672, 0.1661, 0.056], ["Si", 0.8332, 0.5001, 0.0558], ["Si", 0.9985, 0.8322, 0.0551], ["Si", 0.0005, 0.3337, 0.0558], ["C", 0.1667, 0.5, 0.0702], ["C", 0.3333, 0.8333, 0.0702], ["C", 0.1667, 1.0, 0.0702], ["C", 0.3333, 0.3333, 0.0702], ["C", 0.5, 0.6667, 0.0702], ["C", 0.5, 0.1667, 0.0702], ["C", 0.6667, 0.5, 0.0702], ["C", 0.8333, 0.8333, 0.0702], ["C", 0.6667, 1.0, 0.0702], ["C", 0.8333, 0.3333, 0.0702], ["C", 0.0, 0.6667, 0.0702], ["C", 0.0, 0.1667, 0.0702], ["Si", 0.1667, 0.5, 0.1125], ["Si", 0.3333, 0.8333, 0.1125], ["Si", 0.1667, 1.0, 0.1125], ["Si", 0.3333, 0.3333, 0.1125], ["Si", 0.5, 0.6667, 0.1125], ["Si", 0.5, 0.1667, 0.1125], ["Si", 0.6667, 0.5, 0.1125], ["Si", 0.8333, 0.8333, 0.1125], ["Si", 0.6667, 1.0, 0.1125], ["Si", 0.8333, 0.3333, 0.1125], ["Si", 0.0, 0.6667, 0.1125], ["Si", 0.0, 0.1667, 0.1125], ["C", 0.1667, 0.6667, 0.1266], ["C", 0.3333, 0.0, 0.1266], ["C", 0.1667, 0.1667, 0.1266], ["C", 0.3333, 0.5, 0.1266], ["C", 0.5, 0.8333, 0.1266], ["C", 0.5, 0.3333, 0.1266], ["C", 0.6667, 0.6667, 0.1266], ["C", 0.8333, 0.0, 0.1266], ["C", 0.6667, 0.1667, 0.1266], ["C", 0.8333, 0.5, 0.1266], ["C", 0.0, 0.8333, 0.1266], ["C", 0.0, 0.3333, 0.1266], ["Si", 0.1667, 0.6667, 0.1688], ["Si", 0.3333, 0.0, 0.1688], ["Si", 0.1667, 0.1667, 0.1688], ["Si", 0.3333, 0.5, 0.1688], ["Si", 0.5, 0.8333, 0.1688], ["Si", 0.5, 0.3333, 0.1688], ["Si", 0.6667, 0.6667, 0.1688], ["Si", 0.8333, 0.0, 0.1688], ["Si", 0.6667, 0.1667, 0.1688], ["Si", 0.8333, 0.5, 0.1688], ["Si", 0.0, 0.8333, 0.1688], ["Si", 0.0, 0.3333, 0.1688], ["C", 1.0, 0.5, 0.1827], ["C", 0.1667, 0.8333, 0.1827], ["C", 0.0, 0.0, 0.1827], ["C", 0.1667, 0.3333, 0.1827], ["C", 0.3333, 0.6667, 0.1827], ["C", 0.3333, 0.1667, 0.1827], ["C", 0.5, 0.5, 0.1827], ["C", 0.6667, 0.8333, 0.1827], ["C", 0.5, 1.0, 0.1827], ["C", 0.6667, 0.3333, 0.1827], ["C", 0.8333, 0.6667, 0.1827], ["C", 0.8333, 0.1667, 0.1827], ["Si", 1.0, 0.5, 0.225], ["Si", 0.1667, 0.8333, 0.225], ["Si", 0.0, 0.0, 0.225], ["Si", 0.1667, 0.3333, 0.225], ["Si", 0.3333, 0.6667, 0.225], ["Si", 0.3333, 0.1667, 0.225], ["Si", 0.5, 0.5, 0.225], ["Si", 0.6667, 0.8333, 0.225], ["Si", 0.5, 1.0, 0.225], ["Si", 0.6667, 0.3333, 0.225], ["Si", 0.8333, 0.6667, 0.225], ["Si", 0.8333, 0.1667, 0.225], ["C", 0.1667, 0.6667, 0.2391], ["C", 0.3333, 0.0, 0.2391], ["C", 0.1667, 0.1667, 0.2391], ["C", 0.3333, 0.5, 0.2391], ["C", 0.5, 0.8333, 0.2391], ["C", 0.5, 0.3333, 0.2391], ["C", 0.6667, 0.6667, 0.2391], ["C", 0.8333, 0.0, 0.2391], ["C", 0.6667, 0.1667, 0.2391], ["C", 0.8333, 0.5, 0.2391], ["C", 0.0, 0.8333, 0.2391], ["C", 0.0, 0.3333, 0.2391], ["H", 0.1667, 0.6667, 0.2631], ["H", 0.3333, 0.0, 0.2631], ["H", 0.1667, 0.1667, 0.2631], ["H", 0.3333, 0.5, 0.2631], ["H", 0.5, 0.8333, 0.2631], ["H", 0.5, 0.3333, 0.2631], ["H", 0.6667, 0.6667, 0.2631], ["H", 0.8333, 0.0, 0.2631], ["H", 0.6667, 0.1667, 0.2631], ["H", 0.8333, 0.5, 0.2631], ["H", 0.0, 0.8333, 0.2631], ["H", 0.0, 0.3333, 0.2631], ["O", 0.1564, 0.834, 0.6496], ["O", 0.489, 0.6297, 0.7676], ["O", 0.6789, 0.086, 0.9175], ["O", 0.0781, 0.6285, 0.9103], ["O", 0.1376, 0.2176, 0.7649], ["In", 0.1077, 0.3854, 0.8593], ["Al", 0.333, 0.8538, 0.8235], ["Al", 0.6265, 0.2057, 0.9335], ["O", 0.8423, 0.5221, 0.6951], ["O", 0.4789, 0.793, 0.7059], ["O", 0.1656, 0.797, 0.856], ["O", 0.3085, 0.6406, 0.8752], ["Al", 0.8543, 0.8442, 0.6704], ["Al", 0.3087, 0.9931, 0.9357], ["O", 0.6505, 0.4786, 0.7605], ["In", 0.8789, 0.0029, 0.8224], ["O", 0.4994, 0.8725, 0.8072], ["Al", 0.0259, 0.6354, 0.8306], ["O", 0.0997, 0.1174, 0.827], ["O", 0.1968, 0.1197, 0.7007], ["O", 0.9064, 0.0394, 0.9109], ["O", 0.8263, 0.2803, 0.7528], ["O", 0.501, 0.4629, 0.6529], ["In", 0.0441, 0.4218, 0.6806], ["O", 0.0619, 0.3001, 0.7109], ["O", 0.3579, 0.3661, 0.7266], ["O", 0.3288, 0.8407, 0.9184], ["O", 0.3275, 0.1615, 0.963], ["O", 0.6568, 0.8351, 0.9627], ["O", 0.646, 0.4854, 0.8268], ["Al", 0.5326, 0.8595, 0.6683], ["Al", 0.3655, 0.302, 0.8894], ["Al", 0.6816, 0.9574, 0.7201], ["Al", 0.2083, 0.254, 0.801], ["O", 0.6298, 0.5439, 0.7076], ["Al", 0.3025, 0.7721, 0.7132], ["O", 0.1395, 0.6448, 0.6952], ["O", 0.7907, 0.6243, 0.9616], ["Al", 0.2353, 0.1649, 0.7389], ["O", 0.9469, 0.5969, 0.7537], ["O", 0.9042, 0.8889, 0.8622], ["Al", 0.6536, 0.4339, 0.6803], ["O", 0.8507, 0.19, 0.963], ["Al", 0.1672, 0.6761, 0.9459], ["In", 0.1272, 0.9756, 0.8594], ["O", 0.0736, 0.4173, 0.7691], ["Al", 0.1925, 0.977, 0.6787], ["O", 0.6534, 0.2325, 0.8552], ["Al", 0.4604, 0.4545, 0.826], ["O", 0.4515, 0.969, 0.8533], ["O", 0.5266, 0.6528, 0.8316], ["Al", 0.911, 0.4696, 0.9002], ["Al", 0.4167, 0.1417, 0.7898], ["O", 0.1699, 0.3553, 0.6506], ["Al", 0.2281, 0.7381, 0.8868], ["O", 0.7516, 0.8258, 0.7971], ["Al", 0.0714, 0.0593, 0.9258], ["In", 0.1198, 0.813, 0.769], ["O", 0.7344, 0.0071, 0.8557], ["Al", 0.748, 0.4032, 0.8375], ["O", 0.8244, 0.743, 0.7479], ["O", 0.5825, 0.2415, 0.6964], ["O", 0.3106, 0.1406, 0.6504], ["O", 0.4912, 0.0174, 0.9625], ["Al", 0.7802, 0.9192, 0.8828], ["O", 0.9858, 0.753, 0.8095], ["O", 0.3762, 0.7092, 0.6494], ["Al", 0.5217, 0.5099, 0.7407], ["Al", 0.694, 0.1334, 0.7727], ["O", 0.9877, 0.9917, 0.6489], ["Al", 0.9264, 0.4443, 0.7716], ["O", 0.1959, 0.6693, 0.8134], ["O", 0.4617, 0.1297, 0.9128], ["O", 0.267, 0.7493, 0.7522], ["O", 0.6699, 0.3348, 0.6476], ["O", 0.8322, 0.2134, 0.6488], ["Al", 0.4788, 0.095, 0.722], ["O", 0.5841, 0.1625, 0.7991], ["O", 0.019, 0.0148, 0.9628], ["Al", 0.4705, 0.6429, 0.8691], ["O", 0.9539, 0.3324, 0.9038], ["Al", 0.8678, 0.1741, 0.9242], ["O", 0.7815, 0.1129, 0.8042], ["O", 0.4965, 0.4783, 0.9664], ["O", 0.4103, 0.4488, 0.866], ["O", 0.2153, 0.2388, 0.9143], ["O", 0.9952, 0.5274, 0.6477], ["Al", 0.6594, 0.1722, 0.6672], ["Al", 0.3378, 0.3316, 0.9462], ["In", 0.3033, 0.3187, 0.68], ["O", 0.7896, 0.8816, 0.7032], ["O", 0.6758, 0.8362, 0.6493], ["O", 0.3844, 0.275, 0.8051], ["O", 0.0212, 0.53, 0.9646], ["Al", 0.9923, 0.2476, 0.7471], ["O", 0.5804, 0.0274, 0.7432], ["Al", 0.4835, 0.1234, 0.8731], ["O", 0.197, 0.3416, 0.9649], ["In", 0.5326, 0.8638, 0.932], ["O", 0.0047, 0.8315, 0.6919], ["O", 0.1852, 0.8417, 0.9634], ["In", 0.2711, 0.5827, 0.7786], ["Al", 0.0015, 0.6709, 0.6752], ["O", 0.9028, 0.5222, 0.8619], ["O", 0.1559, 0.9668, 0.9114], ["O", 0.326, 0.9491, 0.7025], ["Al", 0.9154, 0.9172, 0.7339], ["O", 0.5178, 0.0096, 0.6465], ["O", 0.6034, 0.7737, 0.8949], ["Al", 0.6318, 0.0616, 0.8315], ["O", 0.6624, 0.0364, 0.6883], ["O", 0.286, 0.4372, 0.8113], ["Al", 0.7957, 0.5801, 0.7306], ["O", 0.0923, 0.973, 0.7491], ["In", 0.7777, 0.6432, 0.7918], ["Al", 0.5676, 0.7578, 0.799], ["O", 0.4875, 0.3944, 0.9188], ["O", 0.6364, 0.3164, 0.9654], ["O", 0.8532, 0.048, 0.7449], ["O", 0.7384, 0.3984, 0.9173], ["O", 0.3434, 0.162, 0.865], ["O", 0.8366, 0.6808, 0.6495], ["O", 0.3256, 0.6791, 0.9628], ["Al", 0.6495, 0.4715, 0.9424], ["O", 0.3907, 0.1442, 0.7505], ["O", 0.2846, 0.9647, 0.802], ["O", 0.8857, 0.4635, 0.8091]]}, "structure_after_r2scan": {"lattice_angstrom": [[9.228, 5.328, 0.0], [-9.228, 5.328, 0.0], [0.0, 0.0, 44.752]], "sites_fractional": [["Si", 0.999, 0.5053, 0.6113], ["Si", 0.1637, 0.8324, 0.613], ["Si", 0.9975, 0.0009, 0.6128], ["Si", 0.1673, 0.3381, 0.6134], ["Si", 0.3402, 0.674, 0.6137], ["Si", 0.3275, 0.1599, 0.6141], ["Si", 0.4986, 0.4914, 0.6161], ["Si", 0.6675, 0.834, 0.6115], ["Si", 0.501, 0.0008, 0.61], ["Si", 0.6654, 0.3334, 0.6109], ["Si", 0.8332, 0.669, 0.6119], ["Si", 0.8343, 0.1754, 0.6132], ["C", 0.1693, 0.669, 0.5989], ["C", 0.331, 0.9979, 0.5987], ["C", 0.1656, 0.1688, 0.5996], ["C", 0.3369, 0.5023, 0.6005], ["C", 0.503, 0.8355, 0.5971], ["C", 0.4957, 0.3286, 0.5991], ["C", 0.6633, 0.663, 0.5996], ["C", 0.8331, 0.0047, 0.5989], ["C", 0.6671, 0.169, 0.5972], ["C", 0.8313, 0.502, 0.5978], ["C", 0.9995, 0.8347, 0.5979], ["C", 0.0019, 0.338, 0.5988], ["Si", 0.1676, 0.6674, 0.5565], ["Si", 0.3324, 0.9995, 0.5563], ["Si", 0.1665, 0.1672, 0.5568], ["Si", 0.3347, 0.5005, 0.5572], ["Si", 0.5005, 0.8334, 0.5557], ["Si", 0.4985, 0.3323, 0.5566], ["Si", 0.6652, 0.665, 0.5567], ["Si", 0.8333, 0.0013, 0.5565], ["Si", 0.667, 0.167, 0.5557], ["Si", 0.8329, 0.5006, 0.5558], ["Si", 1.0, 0.8335, 0.5561], ["Si", 0.0005, 0.3339, 0.5564], ["C", 0.1667, 0.5, 0.5421], ["C", 0.3333, 0.8333, 0.5421], ["C", 0.1667, 1.0, 0.5421], ["C", 0.3333, 0.3333, 0.5421], ["C", 0.5, 0.6667, 0.5421], ["C", 0.5, 0.1667, 0.5421], ["C", 0.6667, 0.5, 0.5421], ["C", 0.8333, 0.8333, 0.5421], ["C", 0.6667, 1.0, 0.5421], ["C", 0.8333, 0.3333, 0.5421], ["C", 0.0, 0.6667, 0.5421], ["C", 0.0, 0.1667, 0.5421], ["Si", 0.1667, 0.5, 0.4998], ["Si", 0.3333, 0.8333, 0.4998], ["Si", 0.1667, 1.0, 0.4998], ["Si", 0.3333, 0.3333, 0.4998], ["Si", 0.5, 0.6667, 0.4998], ["Si", 0.5, 0.1667, 0.4998], ["Si", 0.6667, 0.5, 0.4998], ["Si", 0.8333, 0.8333, 0.4998], ["Si", 0.6667, 1.0, 0.4998], ["Si", 0.8333, 0.3333, 0.4998], ["Si", 0.0, 0.6667, 0.4998], ["Si", 0.0, 0.1667, 0.4998], ["C", 0.1667, 0.6667, 0.4857], ["C", 0.3333, 0.0, 0.4857], ["C", 0.1667, 0.1667, 0.4857], ["C", 0.3333, 0.5, 0.4857], ["C", 0.5, 0.8333, 0.4857], ["C", 0.5, 0.3333, 0.4857], ["C", 0.6667, 0.6667, 0.4857], ["C", 0.8333, 0.0, 0.4857], ["C", 0.6667, 0.1667, 0.4857], ["C", 0.8333, 0.5, 0.4857], ["C", 0.0, 0.8333, 0.4857], ["C", 0.0, 0.3333, 0.4857], ["Si", 0.1667, 0.6667, 0.4436], ["Si", 0.3333, 0.0, 0.4436], ["Si", 0.1667, 0.1667, 0.4436], ["Si", 0.3333, 0.5, 0.4436], ["Si", 0.5, 0.8333, 0.4436], ["Si", 0.5, 0.3333, 0.4436], ["Si", 0.6667, 0.6667, 0.4436], ["Si", 0.8333, 0.0, 0.4436], ["Si", 0.6667, 0.1667, 0.4436], ["Si", 0.8333, 0.5, 0.4436], ["Si", 0.0, 0.8333, 0.4436], ["Si", 0.0, 0.3333, 0.4436], ["C", 1.0, 0.5, 0.4296], ["C", 0.1667, 0.8333, 0.4296], ["C", 0.0, 0.0, 0.4296], ["C", 0.1667, 0.3333, 0.4296], ["C", 0.3333, 0.6667, 0.4296], ["C", 0.3333, 0.1667, 0.4296], ["C", 0.5, 0.5, 0.4296], ["C", 0.6667, 0.8333, 0.4296], ["C", 0.5, 1.0, 0.4296], ["C", 0.6667, 0.3333, 0.4296], ["C", 0.8333, 0.6667, 0.4296], ["C", 0.8333, 0.1667, 0.4296], ["Si", 1.0, 0.5, 0.3873], ["Si", 0.1667, 0.8333, 0.3873], ["Si", 0.0, 0.0, 0.3873], ["Si", 0.1667, 0.3333, 0.3873], ["Si", 0.3333, 0.6667, 0.3873], ["Si", 0.3333, 0.1667, 0.3873], ["Si", 0.5, 0.5, 0.3873], ["Si", 0.6667, 0.8333, 0.3873], ["Si", 0.5, 1.0, 0.3873], ["Si", 0.6667, 0.3333, 0.3873], ["Si", 0.8333, 0.6667, 0.3873], ["Si", 0.8333, 0.1667, 0.3873], ["C", 0.1667, 0.6667, 0.3732], ["C", 0.3333, 0.0, 0.3732], ["C", 0.1667, 0.1667, 0.3732], ["C", 0.3333, 0.5, 0.3732], ["C", 0.5, 0.8333, 0.3732], ["C", 0.5, 0.3333, 0.3732], ["C", 0.6667, 0.6667, 0.3732], ["C", 0.8333, 0.0, 0.3732], ["C", 0.6667, 0.1667, 0.3732], ["C", 0.8333, 0.5, 0.3732], ["C", 0.0, 0.8333, 0.3732], ["C", 0.0, 0.3333, 0.3732], ["H", 0.1667, 0.6667, 0.3493], ["H", 0.3333, 0.0, 0.3493], ["H", 0.1667, 0.1667, 0.3493], ["H", 0.3333, 0.5, 0.3493], ["H", 0.5, 0.8333, 0.3493], ["H", 0.5, 0.3333, 0.3493], ["H", 0.6667, 0.6667, 0.3493], ["H", 0.8333, 0.0, 0.3493], ["H", 0.6667, 0.1667, 0.3493], ["H", 0.8333, 0.5, 0.3493], ["H", 0.0, 0.8333, 0.3493], ["H", 0.0, 0.3333, 0.3493], ["Si", 0.0012, 0.5005, 0.0002], ["Si", 0.1682, 0.8337, 0.0002], ["Si", 0.0031, 0.0016, 0.9983], ["Si", 0.1721, 0.3349, 0.9994], ["Si", 0.3349, 0.6675, 0.9996], ["Si", 0.3317, 0.1645, 0.0003], ["Si", 0.5013, 0.5001, 0.0022], ["Si", 0.6678, 0.8342, 0.9986], ["Si", 0.5001, 0.0026, 0.9994], ["Si", 0.663, 0.329, 0.0023], ["Si", 0.8266, 0.6582, 0.9972], ["Si", 0.8378, 0.1701, 0.9975], ["C", 0.1684, 0.668, 0.0143], ["C", 0.3337, 0.0, 0.0138], ["C", 0.1673, 0.1661, 0.0141], ["C", 0.3351, 0.5026, 0.0143], ["C", 0.5008, 0.8355, 0.0128], ["C", 0.4978, 0.3305, 0.0154], ["C", 0.6682, 0.6683, 0.0137], ["C", 0.8356, 0.0019, 0.0121], ["C", 0.6686, 0.1646, 0.0134], ["C", 0.832, 0.497, 0.0138], ["C", 0.9974, 0.8295, 0.0114], ["C", 0.0029, 0.3336, 0.0128], ["Si", 0.1672, 0.667, 0.0563], ["Si", 0.3334, 0.0001, 0.0563], ["Si", 0.1667, 0.1666, 0.0561], ["Si", 0.3334, 0.5007, 0.0563], ["Si", 0.5001, 0.8338, 0.0557], ["Si", 0.499, 0.3324, 0.0569], ["Si", 0.6675, 0.6675, 0.0559], ["Si", 0.834, 0.0008, 0.0552], ["Si", 0.6674, 0.1658, 0.0561], ["Si", 0.8332, 0.4999, 0.0561], ["Si", 0.9988, 0.832, 0.0552], ["Si", 0.0004, 0.3328, 0.0556], ["C", 0.1667, 0.5, 0.0702], ["C", 0.3333, 0.8333, 0.0702], ["C", 0.1667, 1.0, 0.0702], ["C", 0.3333, 0.3333, 0.0702], ["C", 0.5, 0.6667, 0.0702], ["C", 0.5, 0.1667, 0.0702], ["C", 0.6667, 0.5, 0.0702], ["C", 0.8333, 0.8333, 0.0702], ["C", 0.6667, 1.0, 0.0702], ["C", 0.8333, 0.3333, 0.0702], ["C", 0.0, 0.6667, 0.0702], ["C", 0.0, 0.1667, 0.0702], ["Si", 0.1667, 0.5, 0.1125], ["Si", 0.3333, 0.8333, 0.1125], ["Si", 0.1667, 1.0, 0.1125], ["Si", 0.3333, 0.3333, 0.1125], ["Si", 0.5, 0.6667, 0.1125], ["Si", 0.5, 0.1667, 0.1125], ["Si", 0.6667, 0.5, 0.1125], ["Si", 0.8333, 0.8333, 0.1125], ["Si", 0.6667, 1.0, 0.1125], ["Si", 0.8333, 0.3333, 0.1125], ["Si", 0.0, 0.6667, 0.1125], ["Si", 0.0, 0.1667, 0.1125], ["C", 0.1667, 0.6667, 0.1266], ["C", 0.3333, 0.0, 0.1266], ["C", 0.1667, 0.1667, 0.1266], ["C", 0.3333, 0.5, 0.1266], ["C", 0.5, 0.8333, 0.1266], ["C", 0.5, 0.3333, 0.1266], ["C", 0.6667, 0.6667, 0.1266], ["C", 0.8333, 0.0, 0.1266], ["C", 0.6667, 0.1667, 0.1266], ["C", 0.8333, 0.5, 0.1266], ["C", 0.0, 0.8333, 0.1266], ["C", 0.0, 0.3333, 0.1266], ["Si", 0.1667, 0.6667, 0.1688], ["Si", 0.3333, 0.0, 0.1688], ["Si", 0.1667, 0.1667, 0.1688], ["Si", 0.3333, 0.5, 0.1688], ["Si", 0.5, 0.8333, 0.1688], ["Si", 0.5, 0.3333, 0.1688], ["Si", 0.6667, 0.6667, 0.1688], ["Si", 0.8333, 0.0, 0.1688], ["Si", 0.6667, 0.1667, 0.1688], ["Si", 0.8333, 0.5, 0.1688], ["Si", 0.0, 0.8333, 0.1688], ["Si", 0.0, 0.3333, 0.1688], ["C", 1.0, 0.5, 0.1827], ["C", 0.1667, 0.8333, 0.1827], ["C", 0.0, 0.0, 0.1827], ["C", 0.1667, 0.3333, 0.1827], ["C", 0.3333, 0.6667, 0.1827], ["C", 0.3333, 0.1667, 0.1827], ["C", 0.5, 0.5, 0.1827], ["C", 0.6667, 0.8333, 0.1827], ["C", 0.5, 1.0, 0.1827], ["C", 0.6667, 0.3333, 0.1827], ["C", 0.8333, 0.6667, 0.1827], ["C", 0.8333, 0.1667, 0.1827], ["Si", 1.0, 0.5, 0.225], ["Si", 0.1667, 0.8333, 0.225], ["Si", 0.0, 0.0, 0.225], ["Si", 0.1667, 0.3333, 0.225], ["Si", 0.3333, 0.6667, 0.225], ["Si", 0.3333, 0.1667, 0.225], ["Si", 0.5, 0.5, 0.225], ["Si", 0.6667, 0.8333, 0.225], ["Si", 0.5, 1.0, 0.225], ["Si", 0.6667, 0.3333, 0.225], ["Si", 0.8333, 0.6667, 0.225], ["Si", 0.8333, 0.1667, 0.225], ["C", 0.1667, 0.6667, 0.2391], ["C", 0.3333, 0.0, 0.2391], ["C", 0.1667, 0.1667, 0.2391], ["C", 0.3333, 0.5, 0.2391], ["C", 0.5, 0.8333, 0.2391], ["C", 0.5, 0.3333, 0.2391], ["C", 0.6667, 0.6667, 0.2391], ["C", 0.8333, 0.0, 0.2391], ["C", 0.6667, 0.1667, 0.2391], ["C", 0.8333, 0.5, 0.2391], ["C", 0.0, 0.8333, 0.2391], ["C", 0.0, 0.3333, 0.2391], ["H", 0.1667, 0.6667, 0.2631], ["H", 0.3333, 0.0, 0.2631], ["H", 0.1667, 0.1667, 0.2631], ["H", 0.3333, 0.5, 0.2631], ["H", 0.5, 0.8333, 0.2631], ["H", 0.5, 0.3333, 0.2631], ["H", 0.6667, 0.6667, 0.2631], ["H", 0.8333, 0.0, 0.2631], ["H", 0.6667, 0.1667, 0.2631], ["H", 0.8333, 0.5, 0.2631], ["H", 0.0, 0.8333, 0.2631], ["H", 0.0, 0.3333, 0.2631], ["O", 0.1476, 0.8278, 0.6499], ["O", 0.4692, 0.5939, 0.7703], ["O", 0.6784, 0.0748, 0.9145], ["O", 0.091, 0.6135, 0.9108], ["O", 0.1315, 0.1991, 0.7674], ["In", 0.1605, 0.3716, 0.8679], ["Al", 0.3347, 0.8377, 0.8233], ["Al", 0.6362, 0.1943, 0.9361], ["O", 0.8324, 0.5133, 0.6946], ["O", 0.4686, 0.7809, 0.7051], ["O", 0.1729, 0.7745, 0.8563], ["O", 0.3038, 0.6011, 0.8778], ["Al", 0.8431, 0.8372, 0.6684], ["Al", 0.3192, 0.9887, 0.9365], ["O", 0.641, 0.4551, 0.762], ["In", 0.8755, 0.9647, 0.822], ["O", 0.4956, 0.8425, 0.8075], ["Al", 0.0315, 0.6162, 0.8304], ["O", 0.0934, 0.0916, 0.8304], ["O", 0.1878, 0.1073, 0.7015], ["O", 0.9129, 0.0274, 0.9096], ["O", 0.8277, 0.2572, 0.7542], ["O", 0.4984, 0.4558, 0.6534], ["In", 0.0327, 0.4073, 0.679], ["O", 0.0614, 0.2913, 0.7098], ["O", 0.3437, 0.345, 0.7283], ["O", 0.3442, 0.8429, 0.9157], ["O", 0.3293, 0.1595, 0.9623], ["O", 0.6652, 0.8349, 0.9623], ["O", 0.6494, 0.452, 0.8302], ["Al", 0.5276, 0.8517, 0.6677], ["Al", 0.3873, 0.266, 0.8928], ["Al", 0.6819, 0.9448, 0.7195], ["Al", 0.1919, 0.2318, 0.8042], ["O", 0.6135, 0.5175, 0.7095], ["Al", 0.2939, 0.7638, 0.7108], ["O", 0.1277, 0.6341, 0.6951], ["O", 0.7973, 0.6231, 0.9613], ["Al", 0.2289, 0.1473, 0.74], ["O", 0.9346, 0.5736, 0.7549], ["O", 0.9063, 0.8559, 0.8637], ["Al", 0.6404, 0.4195, 0.6798], ["O", 0.8366, 0.1854, 0.9604], ["Al", 0.1649, 0.6655, 0.9476], ["In", 0.1326, 0.9538, 0.8607], ["O", 0.0795, 0.4066, 0.767], ["Al", 0.1879, 0.9725, 0.6778], ["O", 0.6671, 0.2037, 0.8554], ["Al", 0.4683, 0.4181, 0.8304], ["O", 0.4572, 0.942, 0.8539], ["O", 0.5084, 0.6064, 0.8327], ["Al", 0.9265, 0.4552, 0.9001], ["Al", 0.4158, 0.1281, 0.7907], ["O", 0.1667, 0.3506, 0.6505], ["Al", 0.2396, 0.7219, 0.8872], ["O", 0.7382, 0.7832, 0.7997], ["Al", 0.079, 0.0524, 0.9263], ["In", 0.1124, 0.7994, 0.7691], ["O", 0.7359, 0.9739, 0.8555], ["Al", 0.7589, 0.3761, 0.8385], ["O", 0.8211, 0.7243, 0.7476], ["O", 0.579, 0.2293, 0.697], ["O", 0.3046, 0.1364, 0.6507], ["O", 0.4956, 0.018, 0.9613], ["Al", 0.7848, 0.892, 0.8834], ["O", 0.9861, 0.7326, 0.8103], ["O", 0.3708, 0.706, 0.649], ["Al", 0.5084, 0.4801, 0.7424], ["Al", 0.6906, 0.1104, 0.7733], ["O", 0.9845, 0.9862, 0.6489], ["Al", 0.927, 0.4239, 0.7715], ["O", 0.2001, 0.6537, 0.8123], ["O", 0.4706, 0.1353, 0.9126], ["O", 0.2621, 0.7474, 0.7504], ["O", 0.6639, 0.3247, 0.6478], ["O", 0.8312, 0.2088, 0.6492], ["Al", 0.4765, 0.0815, 0.7221], ["O", 0.5816, 0.1408, 0.7997], ["O", 0.0187, 0.0125, 0.9624], ["Al", 0.4748, 0.6131, 0.8714], ["O", 0.9809, 0.3164, 0.8986], ["Al", 0.8668, 0.1571, 0.9222], ["O", 0.7769, 0.078, 0.8037], ["O", 0.5001, 0.4799, 0.966], ["O", 0.4033, 0.4124, 0.869], ["O", 0.2239, 0.2331, 0.9124], ["O", 0.9897, 0.5221, 0.6475], ["Al", 0.6571, 0.1635, 0.6672], ["Al", 0.3455, 0.3331, 0.9465], ["In", 0.2904, 0.3073, 0.681], ["O", 0.7724, 0.8546, 0.7023], ["O", 0.6725, 0.8317, 0.6486], ["O", 0.3765, 0.2664, 0.8051], ["O", 0.0175, 0.5199, 0.9644], ["Al", 0.9909, 0.2276, 0.746], ["O", 0.5786, 0.0121, 0.7432], ["Al", 0.4985, 0.0982, 0.8743], ["O", 0.199, 0.3391, 0.9635], ["In", 0.5329, 0.85, 0.933], ["O", 0.996, 0.8277, 0.6933], ["O", 0.1906, 0.8368, 0.9626], ["In", 0.268, 0.5835, 0.7742], ["Al", 0.9922, 0.6635, 0.6746], ["O", 0.9176, 0.4991, 0.8618], ["O", 0.1669, 0.9638, 0.9114], ["O", 0.3226, 0.9425, 0.7016], ["Al", 0.9159, 0.8903, 0.7292], ["O", 0.5172, 0.0042, 0.6465], ["O", 0.6052, 0.749, 0.8953], ["Al", 0.6355, 0.0328, 0.8318], ["O", 0.66, 0.0266, 0.6884], ["O", 0.2242, 0.3876, 0.824], ["Al", 0.7847, 0.5593, 0.7304], ["O", 0.0873, 0.9567, 0.7492], ["In", 0.7801, 0.6147, 0.7916], ["Al", 0.5559, 0.7202, 0.8011], ["O", 0.5021, 0.3913, 0.9195], ["O", 0.6396, 0.3138, 0.9655], ["O", 0.8573, 0.0301, 0.7421], ["O", 0.7572, 0.3825, 0.9179], ["O", 0.3602, 0.1403, 0.8638], ["O", 0.8365, 0.678, 0.6492], ["O", 0.3284, 0.6756, 0.9622], ["Al", 0.66, 0.4668, 0.9433], ["O", 0.3871, 0.1287, 0.7515], ["O", 0.2848, 0.9516, 0.8035], ["O", 0.8906, 0.4423, 0.8093]]}, "definitions": "The barrier for holes is the channel's valence edge less the insulator's, and that for electrons is the insulator's conduction edge less the channel's. By our own rule, the glass's valence edge passes over one filled level for every 20 anions, which in oxides usually puts it 0.2 to 0.7 eV under the highest, and with nitrogen can put it further. Its conduction edge passes over up to as many empty levels that are spread over fewer than ten atoms.", "run_times": ["r²SCAN and HSE06 on the channel's crystal (8 atoms): 8 s on 16 vCPUs (Intel Xeon).", "melt, quench and vibrations of the glass with PET-MAD, 6 runs (125 atoms): 2,620 to 3,454 s each on 4 vCPUs (AMD EPYC).", "r²SCAN relaxation of the glass in the DFT code, 6 runs (125 atoms): 129 to 639 s each on 16 vCPUs (AMD EPYC, Intel Xeon).", "levels of the glass in the DFT code, once with HSE06 and twice with dielectric-dependent PBE0, 6 runs (125 atoms): 150 to 293 s each on 16 vCPUs (AMD EPYC, Intel Xeon).", "melt and quench of the insulator on the channel with PET-MAD, 10 runs (295 atoms): 730 to 3,241 s each on 16 vCPUs (AMD EPYC, Intel Xeon).", "r²SCAN relaxation of the stack in the DFT code, 10 runs (391 atoms): 128 to 475 s each on 16 vCPUs (AMD EPYC, Intel Xeon)."]}